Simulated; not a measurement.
{"formula": "YScSeS", "space_group": "R3m", "property": "relaxed structure and formation energy", "method": {"name": "r²SCAN", "program": "dft", "known_error": "On compounds other than oxides and halides in our tests, it missed measured formation enthalpies by 0.06 eV per atom and volumes by 1.6% on average. Its competing phases and elements may have used any of our builds. Put on one zero, their energies agreed within 0.13 meV per atom in nine of ten, but about one magnetic run in fifty ended in another state."}, "notes": ["A learned potential took the relaxation's first steps, and DFT finished it. No distortion of lower symmetry was looked for, except any that an order of spins or orbitals brings, so the crystal may be unstable against one.", "The hull is built from a list of measured and predicted phases of these elements, in the same method. Most of those were relaxed by a learned potential and then loosely by DFT, which in a few left the potential's cell as it was.", "In our tests the cohesive energies of 22 transition metals missed by 0.4 eV per atom on average, and a compound carries its elements' errors in proportion.", "The states at the Fermi level are averaged over about 0.1 eV."], "values": {"formation_energy_eV_per_atom": -2.029, "energy_above_hull_meV_per_atom": 56, "cohesive_energy_eV_per_atom": 5.44, "band_gap_eV": 0.0, "states_at_fermi_level_per_eV_per_atom": 0.14, "unenhanced_sommerfeld_coefficient_mJ_per_K2_per_mol_of_atoms": 0.33, "density_g_per_cm3": 4.86, "volume_Å3_per_atom": 20.92, "magnetic_order": "none", "dimensions_of_bonding": 3, "is_polar": true, "nearest_neighbours_Å": {"Sc–S": 2.61, "Y–S": 2.69, "Sc–Se": 2.85}, "neighbours": {"Y": "3 S at 2.69 Å, 3 Se at 2.91 Å and 4 Sc (3 at 3.69 and 1 at 3.73 Å) [YS₃Se₃ octahedron, angles 82 to 94°]", "Sc": "3 S at 2.61 Å, 3 Se at 2.85 Å and 4 Y (3 at 3.69 and 1 at 3.73 Å) [ScS₃Se₃ trigonal prism]", "Se": "3 Sc at 2.85 Å and 3 Y at 2.91 Å", "S": "3 Sc at 2.61 Å and 3 Y at 2.69 Å"}, "shortest_distances_of_other_pairs_Å": {"Y–Y": 3.79, "Sc–Sc": 3.79}, "lowest_mixture_of_other_formulas": [{"formula": "Sc2SeS", "space_group": "P6_3/mmc", "share_of_atoms": 0.5, "formation_energy_eV_per_atom": -2.017, "structure_is_by_analogy": true}, {"formula": "Y2SeS", "space_group": "R-3m", "share_of_atoms": 0.5, "formation_energy_eV_per_atom": -2.153, "structure_is_from": "Alexandria"}], "energy_above_that_mixture_meV_per_atom": 56}, "structure": {"cell": {"a": 3.795, "c": 20.123}, "sites": [["Y", "3a", 0, 0, 0], ["Sc", "3a", 0, 0, 0.1855], ["Se", "3a", 0, 0, 0.4282], ["S", "3a", 0, 0, 0.5895]], "relaxed_in": "r²SCAN", "before_relaxation": {"source": "a calculated one from the Alexandria database", "space_group": "R3m", "cell": {"a": 3.798, "c": 20.219}, "sites": [["Y", "3a", 0, 0, 0], ["Sc", "3a", 0, 0, 0.1853], ["Se", "3a", 0, 0, 0.4286], ["S", "3a", 0, 0, 0.5889]]}}, "notes_on_the_results": {"notes": ["Through its 3 Se and 3 S, Y shares a face with 1 Sc, edges with 6 Y and 3 Sc, and corners with 9 Sc. Through its 3 Se and 3 S, Sc shares a face with 1 Y, edges with 3 Y and 6 Sc, and corners with 9 Y.", "The formation energy is relative to hcp Y (ferromagnetic in r²SCAN, unlike the real metal; the moments lower that metal by about 40 meV per Y atom), hcp Sc (ferromagnetic in r²SCAN, unlike the real metal; the moments lower that metal by about 40 meV per Sc atom), trigonal Se and orthorhombic S₈.", "Another structure of this formula, one from our own calculations in space group P6_3mc, lies 51 meV per atom below the crystal. That structure has a formation energy of −2.080 eV per atom and 20.7 Å³ per atom, and is listed with 8 atoms in its primitive cell. On its own mesh of k-points, that structure's gap is zero in r²SCAN.", "No lower state came from starting with parallel spins.", "It has no gap, as the valence and conduction bands overlap, by at least 0.35 eV."]}, "run_times": {"relaxation_and_ground_state": ["The learned potential PET-MAD, first guess at the structure, which DFT may not use (4 atoms): 16 s on 4 vCPUs (AMD EPYC).", "r²SCAN single point, 4 runs (4 atoms): from 5 s (400 k-points, light settings) to 17 s (400 k-points, spin-polarised, light settings) on 4 vCPUs, summing to 46 s.", "r²SCAN relaxation (4 atoms, 500 k-points, 6 steps): 13 s on 4 vCPUs (AMD EPYC).", "r²SCAN relaxation (4 atoms, 2,916 k-points, 3 steps): 12 s on 16 vCPUs (AMD EPYC).", "r²SCAN single point with band energies, 3 runs (4 atoms, 578 k-points): from 8 s (bands at 6 k-points) to 25 s (bands at 300 k-points) on 4 vCPUs, summing to 45 s.", "r²SCAN single point with band energies (4 atoms, 578 k-points, bands at 970 k-points): 13 s on 16 vCPUs (AMD EPYC).", "Together these used 15 vCPU-minutes."]}}